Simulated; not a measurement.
{"formula": "Cr5P3", "space_group": "P6_3/mcm", "property": "magnetic ground state among collinear orders", "method": {"name": "r²SCAN", "program": "dft", "known_error": "On metals of V to Ni other than oxides and halides in our tests, it told rightly whether a magnet has a net moment or is an antiferromagnet in 82 of 96, made strong magnets' net moments 14% too large on average, and gave moments to 13 of 22 that have no magnetic order. Its competing phases and elements may have used any of our builds. Put on one zero, their energies agreed within 0.13 meV per atom in nine of ten, but about one magnetic run in fifty ended in another state."}, "notes": ["The moments are spins alone, and a site's is that within a sphere whose radius is about 0.4 of its atom's shortest bond.", "A label such as Cr1 counts that element's sites, in the structure's order.", "r²SCAN puts the magnetic metals Cr, Fe and Co too low in energy beside many of their compounds, so one that has been made can seem unstable, most of all where that element is among its competing phases.", "Plain r²SCAN's moments in the antiferromagnetic metals that we tested were about right where the measured ones are large, but 1 to 2 μB too high where those are about 2 μB or less. Plain r²SCAN also gives moments, small or large, to many metals that have no magnetic order."], "caution": "Some of these results are doubtful; see the notes after them.", "structure": {"cell": {"a": 6.751, "c": 4.824}, "sites": [["Cr", "4d", "1/3", "2/3", 0], ["Cr", "6g", 0.2511, 0, 0.25], ["P", "6g", 0.6113, 0, 0.25]], "relaxed_in": "r²SCAN", "starting_structure": "a calculated one from the Alexandria database"}, "values": {"magnetic_order": "antiferromagnetic", "kind_of_order_is_decided_in_this_method": true, "net_moment_μB_per_formula_unit": 0.0, "site_moments_μB": {"Cr1": [0.67, -0.67], "Cr2": [2.41, -2.41, 1.99, -1.99], "P": [0.04, -0.04, 0.0]}, "list_of_orders": [{"order": "parallel spins", "energy_meV_per_magnetic_atom": 0}, {"order": "the ground state's order (spins opposed in none of the Cr1–Cr1 pairs at 2.42 Å, 1/3 of the Cr1–Cr2 pairs at 2.80 Å, 2/3 of the Cr2–Cr2 pairs at 3.06 Å and 2/3 of the Cr1–Cr1 pairs at 3.96 Å)", "energy_meV_per_magnetic_atom": 26}, {"order": "spins opposed in none of the Cr1–Cr2 pairs at 2.80 Å, half of the Cr2–Cr2 pairs at 3.06 Å and none of the Cr1–Cr1 pairs at 3.96 Å (0.5 to 2.4 μB on only 4/5 of the Cr)", "energy_meV_per_magnetic_atom": 47}, {"order": "spins opposed in all of the Cr1–Cr1 pairs at 2.42 Å, half of the Cr1–Cr2 pairs at 2.80 Å, 1/3 of the Cr2–Cr2 pairs at 3.06 Å and all of the Cr1–Cr1 pairs at 3.96 Å", "energy_meV_per_magnetic_atom": 73}]}, "ground_state": {"method": "r²SCAN", "program": "dft", "energy_above_hull_meV_per_atom": 103}, "notes_on_the_results": {"notes": ["By their coarse meshes of k-points, the list's energies can be several meV off.", "Spins are parallel out to 2.41 Å, and opposed in 1/3 of the Cr1–Cr2 pairs at 2.84 Å and in 2/3 of the Cr2–Cr2 pairs at 2.94 Å.", "This is the lowest state found from 17 collinear starts. The list's distances and energies, per Cr, are from rougher runs with fewer k-points, on the structure relaxed from parallel spins. With the two compared states relaxed and with the full k-points, this state lies 5.0 meV per Cr below parallel spins. The list leaves out further states, from +52 up.", "In its magnetic order, a distortion strains the crystal by up to 0.4% and shifts atoms by up to 0.03 Å, which is averaged out in the structure that is given."]}}